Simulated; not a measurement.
{"formula": "SbH3SO4F6", "space_group": "P-1", "property": "relaxed structure and formation energy", "method": {"name": "r²SCAN+rVV10", "program": "dft", "known_error": "On molecular and organic crystals with hydrogen in our tests, none with a Hubbard U, it put 14 formation energies 0.1 eV per atom below their measured enthalpies, and made volumes 5% too small, on average. Its competing phases and elements may have used any of our builds. Put on one zero, their energies agreed within 0.13 meV per atom in nine of ten, but about one magnetic run in fifty ended in another state."}, "notes": ["The values with spin–orbit coupling rest on a further run, with no atom moved. All the others leave it out.", "The hull is built from a list of measured and predicted phases of these elements, in the same method. Most of those were relaxed by a learned potential and then loosely by DFT, which in a few left the potential's cell as it was.", "The formation energy leaves out zero-point energy, which matters with so much hydrogen.", "The cohesive energy is relative to free atoms, and not to free molecules.", "A label such as H1 counts that element's sites, in the structure's order.", "Our list of phases has no other structure of this formula, so none was compared.", "In a crystal of molecules, the gap in r²SCAN+rVV10 was typically 35 to 45% narrower than by G₀W₀ in our tests."], "values": {"formation_energy_eV_per_atom": -1.806, "energy_above_hull_meV_per_atom": 0, "cohesive_energy_eV_per_atom": 3.78, "band_gap_eV": 5.47, "gap_is_direct": false, "least_direct_gap_eV": 5.51, "density_g_per_cm3": 3.22, "volume_Å3_per_atom": 11.49, "magnetic_order": "none", "formation_energy_with_spin_orbit_eV_per_atom": -1.803, "band_gap_with_spin_orbit_eV": 5.48, "least_direct_gap_with_spin_orbit_eV": 5.52, "dimensions_of_bonding": 0, "is_polar": false, "nearest_neighbours_Å": {"H–O": 1.0, "S–O": 1.41, "H–F": 1.53, "Sb–F": 1.87}, "neighbours": {"Sb": "6 F at 1.87 to 1.92 Å [SbF₆ octahedron]", "H1, H2 and H3": "1 O at 1.00 to 1.01 Å, facing 1 F at 1.53 to 1.59 Å (O–H···F 168 to 176°)", "S": "4 O (1 at 1.41, 2 at 1.52 and 1 at 1.53 Å)", "O1, O3 and O4": "1 H at 1.00 to 1.01 Å and 1 S at 1.52 to 1.53 Å", "O2": "1 S at 1.41 Å", "F1, F2 and F3": "1 H at 1.53 to 1.59 Å (bonded to another atom) and 1 Sb at 1.90 to 1.92 Å", "F4, F5 and F6": "1 Sb at 1.87 to 1.88 Å"}, "lowest_mixture_of_other_formulas": [{"formula": "(H3O)SbF6", "space_group": "I2_13", "share_of_atoms": 0.367, "formation_energy_eV_per_atom": -2.029, "structure_is_from": "the Materials Project"}, {"formula": "H2SO4", "space_group": "P2_1/c", "share_of_atoms": 0.35, "formation_energy_eV_per_atom": -1.233, "structure_is_from": "the Materials Project"}, {"formula": "SbF5", "space_group": "I4/m", "share_of_atoms": 0.2, "formation_energy_eV_per_atom": -2.438, "structure_is_by_analogy": true}, {"formula": "SO2F2", "space_group": "P4_12_12", "share_of_atoms": 0.083, "formation_energy_eV_per_atom": -1.669, "structure_is_from": "the Materials Project"}], "energy_above_that_mixture_meV_per_atom": -4}, "structure": {"cell": {"a": 4.958, "b": 7.676, "c": 9.418, "alpha": 87.33, "beta": 74.43, "gamma": 88.75}, "sites": [["Sb", "2i", 0.163, 0.2496, 0.3233], ["H", "2i", 0.1682, 0.0151, 0.8358], ["H", "2i", 0.1756, 0.4712, 0.8452], ["H", "2i", 0.4273, 0.7231, 0.4126], ["S", "2i", 0.4219, 0.24, 0.8187], ["O", "2i", 0.1948, 0.113, 0.8978], ["O", "2i", 0.3063, 0.8001, 0.1698], ["O", "2i", 0.3188, 0.4118, 0.8895], ["O", "2i", 0.3895, 0.2524, 0.6619], ["F", "2i", 0.0462, 0.4508, 0.2256], ["F", "2i", 0.12, 0.8776, 0.7306], ["F", "2i", 0.1106, 0.6898, 0.5012], ["F", "2i", 0.2724, 0.0518, 0.4186], ["F", "2i", 0.4249, 0.3894, 0.3762], ["F", "2i", 0.4213, 0.1966, 0.1445]], "relaxed_in": "r²SCAN+rVV10", "before_relaxation": {"source": "a measured one, of the deuterated compound, from the Crystallography Open Database", "space_group": "P-1", "cell": {"a": 5.059, "b": 7.907, "c": 9.639, "alpha": 86.88, "beta": 74.98, "gamma": 88.89}, "sites": [["Sb", "2i", 0.153, 0.2528, 0.3195], ["H", "2i", 0.187, 0.0229, 0.84], ["H", "2i", 0.2421, 0.4316, 0.8438], ["H", "2i", 0.4275, 0.7575, 0.3856], ["S", "2i", 0.4269, 0.2367, 0.814], ["O", "2i", 0.2082, 0.1114, 0.8875], ["O", "2i", 0.3087, 0.7999, 0.1695], ["O", "2i", 0.3215, 0.399, 0.8818], ["O", "2i", 0.4024, 0.251, 0.6609], ["F", "2i", 0.0307, 0.4478, 0.2265], ["F", "2i", 0.1143, 0.8754, 0.7358], ["F", "2i", 0.1156, 0.6981, 0.5109], ["F", "2i", 0.2675, 0.0609, 0.4106], ["F", "2i", 0.3987, 0.3916, 0.3752], ["F", "2i", 0.4053, 0.2078, 0.1476]]}}, "measured": ["The calculation began from the structure of COD 1535373 (Minkwitz et al., Angewandte Chemie (Edition international) 41, 111, 2002)."], "notes_on_the_results": {"notes": ["DFT reaches this structure both by itself and after a learned potential has taken the relaxation's first steps. No distortion of lower symmetry was looked for, except any that an order of spins or orbitals brings, so the crystal may be unstable against one.", "Its volume ends 7% smaller than in the measured structure from which it began. The calculation leaves out thermal and zero-point expansion.", "The strongest bonds, judged by their lengths, form separate H₃SO₄ and SbF₆ groups, and the shortest contact between those is H–F at 1.53 Å. Between atoms other than H it is O–F at 2.54 Å.", "The formation energy is relative to rhombohedral Sb, H₂ molecules, orthorhombic S₈, O₂ molecules and F₂ molecules.", "No moments survive from a start with parallel spins.", "The band gap is indirect, from the zone-boundary point k = (0.5, 0, 0) to Γ. The least direct gap lies at Γ. Here k is in the reciprocal axes of the conventional cell."]}, "run_times": {"relaxation_and_ground_state": ["The learned potential PET-MAD, first guess at the structure, which DFT may not use (30 atoms): 22 s on 4 vCPUs (AMD EPYC).", "r²SCAN+rVV10 single point, 3 runs (30 atoms): from 6 s (20 k-points) to 12 s (32 k-points, spin-polarised) on 16 vCPUs (AMD EPYC), summing to 29 s.", "r²SCAN+rVV10 relaxation, 4 runs (30 atoms): from 15 s (24 k-points, 6 steps) to 26 s (32 k-points, 12 steps) on 16 vCPUs (AMD EPYC), summing to 80 s.", "r²SCAN+rVV10 single point with band energies, 2 runs (30 atoms, 36 k-points): 14 s (bands at 52 k-points) and 22 s (bands at 130 k-points) on 16 vCPUs (AMD EPYC).", "r²SCAN+rVV10+SOC single point with band energies (30 atoms, 20 k-points, bands at 13 k-points): 19 s on 16 vCPUs (AMD EPYC).", "Together these used 45 vCPU-minutes."]}}